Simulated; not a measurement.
{"step": "WF6* → WF5* + F*", "covered_by": "Si*, 18 in the cell, or 14.5 a nm²", "face": "tetragonal WSi₂(112)", "about": "Part of a network of reactions for the thermal atomic layer deposition of WSi2 on itself. The slab was cut from the crystal at rev-vdW-DF2's lattice (a = 3.226, c = 7.858 Å), and is 8.4 Å thick, with its lowest 57% of atoms held and Si outermost. In rev-vdW-DF2 it had the lowest surface energy of 19 endings of 9 low-index faces that aren't polar, each in its smallest cell, at chemical potentials midway between those of the film's equilibria with its two neighbouring solids. In rev-vdW-DF2's tests of this slab with Cl, CO and an adatom, a finer k-mesh than the energies' moved an energy of adsorption by up to 0.005 eV (0.3%), a wider cell (where the site was the same) by 0.04 eV (2.4%), and more held layers by 0.09 eV (5.5%), where the percentages are of those energies' mean size. Its outer atoms shift off their symmetric places, in patterns that lie within 0.02 eV a cell of one another. The film is taken to be this form of the crystal, though it may grow in another, or be amorphous.", "method": "Plane-wave PAW DFT in our DFT code. rev-vdW-DF2 made the structures and vibrations, from starts that learned potentials proposed, and r²SCAN+rVV10, optB88-vdW and RPBE are single points on those structures. optB88-vdW is close kin to rev-vdW-DF2, so their agreement shows little. RPBE has no dispersion, so it binds large fragments too weakly, to the slab and to each other. A star marks what is adsorbed. Energies are electronic, with no zero-point energy unless they say so. PET-MAD ran with D3 dispersion. The slab is W24Si60, with its lowest 48 atoms held, in a cell of 1.24 nm² by 30 Å, with a dipole correction. Its k-mesh is 2×2 shifted for structures and 3×3 for energies, which are extrapolated from a Gaussian smearing of 0.2 eV. Each energy had a search for lower electronic states. rev-vdW-DF2's also tested for a magnet, and the other methods have spin only where it found one. In a bond or a structure the slab's atoms are marked (s) and the layer's (l), and z is from the slab's highest atom under the layer alone. Atoms count as bonded within 1.22 times the sum of their covalent radii plus 0.1 Å, and hollows of different stacking aren't told apart. Wavenumbers are with the slab held still, so by the reduced mass the stretch of a bond to one of its atoms is too low, by up to about half where that atom is much the lighter. The layer is held still too, so the stretch of a heavy atom's bond to one of its light atoms can be several times too low. The layer serves as the surface. Its atoms stay near their places in the lowest arrangement found in which all touch the slab, and none of the slab's moves by over about 1.8 Å. Each energy is taken against that layer alone. Whatever the equation names is added to the whole layer. Whether such a layer would form, or last at a process's temperature, isn't tested here. Each reactant and product is at its lowest found, in a cell of its own with the whole layer. But WF6* was sought by landing the free molecule, so a lower form may lie behind a barrier. A path may pass through such a form, and the values still count from the given one.", "the_layer_alone_in_rev-vdW-DF2": {"copies_by_their_bonds": {"Si to 1 Si": 7, "Si to 2 Si and 1 W": 6, "Si to 2 Si": 2, "Si to 1 Si and 1 W": 1, "Si to 3 Si and 1 W": 1, "Si to 3 Si": 1}, "contacts_of_bonding_length_between_copies": {"Si–Si": 27}, "it_rebuilds_the_face": "It moves atoms of the slab by up to about 1.4 Å."}, "search": "The learned potential PET-MAD began 36 scans and 80 guesses with the bonds half made, and refined the lowest. DFT tried 1 of its lowest paths, and a lower one may exist. Moves between sites are taken to be faster than the step.", "known_errors": ["Against 15 barriers of small molecules on Ru, Rh, Ir and NiAl, derived from measurements (three are those of functionals that match molecular beams, one of them RPBE), the mean absolute error was 0.41 eV (46% of the mean size) in rev-vdW-DF2, 0.50 (55%) in r²SCAN+rVV10, 0.35 (39%) in optB88-vdW and 0.16 (18%) in RPBE. On average rev-vdW-DF2 put the 7 from the gas 0.56 eV (77%) too low, the 5 splittings on the surface 0.29 eV (31%) too low and the 3 recombinations 0.28 eV (22%) too high. In rev-vdW-DF2, 29 differences between them of over 0.2 eV (0.87 on average) were 58% off, and 86% had the right sign. So rev-vdW-DF2 missed our pass mark (0.2 eV and 25%, with differences under 50% off and 85% right in sign). RPBE met it. Trends between faces are barely tested. No measured case had a halogen, a precursor or a large ligand, or was on Mo or a silicide.", "In all 26 whole reactions that were checked against tabulated enthalpies (of metal halides, carbonyls and RuO₄), all four methods put the way from the gaseous precursor to the film too far uphill, by a mean 1.6 to 1.9 eV a molecule (47% to 57% of the mean size). Their spread doesn't show this error, and how it's shared among the steps is unknown.", "That check is of clean faces. Among spectators only two values were checked, water's binding among O on Ru and CO's barrier to burning among O on Rh (with 0.44 of a layer, against the measured 0.5), and the mean absolute error was 0.18 eV (20% of the mean size) in rev-vdW-DF2, 0.33 (37%) in r²SCAN+rVV10, 0.18 (21%) in optB88-vdW and 0.27 (30%) in RPBE. These are too few for a pass.", "A lower arrangement may exist. A fragment that is no step's reactant has seldom had such a start.", "Of 161 random states and tops on covered faces, a search twice as long from another seed found one lower by over 0.1 eV for 29 (18%), by 1.12 eV at most, and only a higher one for 25. It found one for 1 of the 2 that had none.", "In 14 random cases with no spin in the narrower cells, VASP's r²SCAN+rVV10 gave the saddles' heights over their two ends within 0.008 eV of this program's on average (1.0% of their mean size), and 0.04 eV at worst."], "outcome": "The top is a saddle that was converged on DFT's forces, with a negative curvature along its mode. DFT relaxations from its two sides gave the structures before and after it. Those could stop at 0.05 eV/Å, so either may be a shelf and no true minimum. The saddle's mode hardly changes the reacting W–F distance, so it's mainly another motion, such as a turn, a slide or an approach to the slab.", "top_above_the_reactants_eV": {"covered": {"rev-vdW-DF2": 0.14, "RPBE": 0.28}, "clean": {"rev-vdW-DF2": 0.08, "r²SCAN+rVV10": 0.08, "optB88-vdW": 0.11, "RPBE": 0.29}}, "top_above_the_free_molecule_eV": {"covered": {"rev-vdW-DF2": -0.29, "r²SCAN+rVV10": -0.54, "optB88-vdW": -0.49, "RPBE": 0.35, "range": "0.89 eV, 213% of their mean size (0.25 eV without RPBE)", "signs": "differ, but only by RPBE's"}, "clean": {"rev-vdW-DF2": -0.89, "r²SCAN+rVV10": -1.36, "optB88-vdW": -1.02, "RPBE": 0.02}}, "rise_of_the_top_from_the_clean_face_eV": {"rev-vdW-DF2": 0.59, "r²SCAN+rVV10": 0.81, "optB88-vdW": 0.53, "RPBE": 0.33, "range": "0.48 eV, 85% of their mean size (0.28 eV without RPBE)", "signs": "agree"}, "rates": {"about": "By transition-state theory, at kT/h over the highest in free energy of the top and the two sides, with no tunnelling, diffusion or count of equivalent paths. Where two fragments meet, a constant is per site, and is to be multiplied by both coverages. The adsorbate's atoms vibrate harmonically on a rigid slab, with imaginary modes and those under 50 cm⁻¹ raised to that, which understates the entropy of what is loosely bound. They leave out the layer's own vibrations and the entropy of its arrangements. The products apart have no energy here, so no rise to them is counted.", "°C": [200, 300, 400], "forward": {"rev-vdW-DF2_zero_point_change_to_the_top_eV": -0.01, "rev-vdW-DF2_prefactor_over_the_top_at_300_°C_per_s": "6.6e+11", "log10_rate_constant_per_s": {"rev-vdW-DF2": [10.4, 10.6, 10.8], "r²SCAN+rVV10": [13.0, 12.8, 12.7], "optB88-vdW": [10.9, 11.1, 11.2], "RPBE": [8.9, 9.4, 9.8], "range": [4.1, 3.4, 2.9], "range_without_RPBE": [2.6, 2.2, 1.9]}}, "from_the_gas": {"about": "Of an ideal gas that is trapped at every collision, and then either leaves or takes this step, on 15 sites a nm².", "collisions_per_site_and_s_at_10_Pa": [4700.0, 4300.0, 3900.0], "log10_chance_per_collision": {"rev-vdW-DF2": [-0.8, -1.1, -1.3], "r²SCAN+rVV10": [0.0, 0.0, -0.1], "optB88-vdW": [0.0, -0.1, -0.2], "RPBE": [-7.5, -6.7, -6.1], "range": [7.5, 6.7, 6.0], "range_without_RPBE": [0.8, 1.1, 1.2]}}}, "in_rev-vdW-DF2": {"apart": {"WF6*": "no bond to the slab", "F*": "F to 1 Si"}, "along_the_path": {"before": {"eV_against_the_top_on_the_structures_mesh": -0.24, "parting_W1–F6_Å": 2.13, "bonded": "F to 1 Si"}, "top": {"eV_against_the_top_on_the_structures_mesh": 0.0, "parting_W1–F6_Å": 2.23, "bonded": "F to 1 Si"}, "after": {"eV_against_the_top_on_the_structures_mesh": -0.9, "parting_W1–F6_Å": 3.73, "bonded": "W to 1 Si; F to 1 Si"}}, "at_the_top": {"bonds_to_the_slab_Å": {"F6–Si(l)": [1.74]}, "own_bonds_Å": {"W1–F2": 1.85, "W1–F3": 1.86, "W1–F4": 1.9, "W1–F5": 1.86, "W1–F6": 2.23, "W1–F7": 1.88}, "bader_charge_e": -0.84, "bader_charges_e": {"W1": 2.97, "F2": -0.55, "F3": -0.6, "F4": -0.65, "F5": -0.6, "F6": -0.84, "F7": -0.58}, "work_function_eV": {"the_layer_alone": 4.77, "with_it": 5.46}, "moment_of_the_cell_μB": 0.52, "wavenumbers_cm-1": "51i 17 38 46 66 99 105 151 188 200 219 237 265 299 301 455 556 623 644 657 684", "structure_Å": "W1 0.00 0.00 5.19; F2 -1.02 0.71 6.55; F3 -1.02 -1.55 5.16; F4 -0.97 1.28 4.16; F5 1.43 1.12 4.80; F6 1.37 -1.29 3.99; F7 1.11 -0.78 6.48; Si(l) 1.19 -1.87 2.36"}}, "notes": ["WF6* is bound differently on the clean face (F to 1 Si (×2)), so the two faces' values are of unlike states.", "WF6* is taken as it lands from the gas, with no full bond from its W to the slab. A form with one may be much lower, and may be the one in which it lands on another face.", "On the clean face, the saddle's mode hardly changes the reacting W–F distance, so it's mainly another motion, such as a turn, a slide or an approach to the slab.", "Where a top lies below the reactants or the products, the barrier is only the rise to the higher of those."], "doubts": ["Some of these results are doubtful; see the notes after them."], "notes_on_the_results": {"doubts": ["In rev-vdW-DF2 3 of 5 starts of WF6* didn't stay as they were. The lowest of those moved an atom of the surface by 1.7 Å, 0.08 eV above the given state.", "F* moves an atom of the slab or the layer by 1.47 Å, so it doesn't simply lie on the face as that was cut."]}, "run_times": ["a search for a fragment's layers with the learned potential PET-MAD (113 atoms): 3,032 s on 16 vCPUs (AMD EPYC).", "anneals by molecular dynamics, and relaxations with a learned potential, and not DFT (102 atoms): 103 s on one shared H100.", "relaxations with a learned potential, and not DFT (102 atoms): 2 s on one shared H100.", "rev-vdW-DF2 relaxation of a slab in our DFT code, 5 runs (102 atoms): 54 to 123 s each on 16 vCPUs (AMD EPYC, Intel Xeon).", "rev-vdW-DF2 single point on a slab in our DFT code, with a search for lower electronic states, 3 runs (102 atoms): 35 to 361 s each on 16 vCPUs (AMD EPYC, Intel Xeon).", "a search for a fragment's poses with the learned potential PET-MAD (109 atoms): 1,049 s on 16 vCPUs (AMD EPYC).", "a search for a step's saddles with the learned potential PET-MAD, 2 runs (109 atoms): 3,999 to 4,674 s each on 16 vCPUs (AMD EPYC).", "rev-vdW-DF2 search for a saddle and its ends in our DFT code, with the learned potential PET-MAD choosing the steps (109 atoms): 1,998 s on 16 vCPUs (Intel Xeon).", "r²SCAN+rVV10 single point on a slab in our DFT code, with a search for lower electronic states (102 atoms): 143 s on 16 vCPUs (AMD EPYC).", "optB88-vdW single point on a slab in our DFT code, with a search for lower electronic states (102 atoms): 178 s on 16 vCPUs (Intel Xeon).", "RPBE single point on a slab in our DFT code, with a search for lower electronic states (102 atoms): 34 s on 16 vCPUs (AMD EPYC).", "rev-vdW-DF2 single point on a slab in our DFT code, with a search for lower electronic states (109 atoms): 188 s on 32 vCPUs (AMD EPYC).", "r²SCAN+rVV10 single point on a slab in our DFT code, with a search for lower electronic states (109 atoms): 427 s on 32 vCPUs (AMD EPYC).", "optB88-vdW single point on a slab in our DFT code, with a search for lower electronic states (109 atoms): 276 s on 32 vCPUs (Intel Xeon).", "RPBE single point on a slab in our DFT code, with a search for lower electronic states (109 atoms): 197 s on 32 vCPUs (Intel Xeon).", "rev-vdW-DF2 force constants of an adsorbate by finite differences in our DFT code, 2 runs (109 atoms): 882 to 1,234 s each on 16 vCPUs (Intel Xeon)."]}